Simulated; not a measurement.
{"formula": "TaNbTe4", "space_group": "P-6m2", "property": "relaxed structure and formation energy", "method": {"name": "r²SCAN+rVV10", "program": "dft", "known_error": "On layered crystals in our tests, it missed measured formation enthalpies by 0.08 eV per atom and volumes by 1.9% on average. Its competing phases and elements may have used any of our builds. Put on one zero, their energies agreed within 0.13 meV per atom in nine of ten, but about one magnetic run in fifty ended in another state."}, "notes": ["A learned potential took the relaxation's first steps, and DFT finished it. No distortion of lower symmetry was looked for, except any that an order of spins or orbitals brings, so the crystal may be unstable against one.", "The values with spin–orbit coupling rest on a further run, with no atom moved and the spins started along c. All the others leave it out.", "The hull is built from a list of measured and predicted phases of these elements, in the same method. Most of those were relaxed by a learned potential and then loosely by DFT, which in a few left the potential's cell as it was.", "In our tests the cohesive energies of 22 transition metals missed by 0.4 eV per atom on average, and a compound carries its elements' errors in proportion.", "The states at the Fermi level are averaged over about 0.1 eV.", "A label such as Te1 counts that element's sites, in the structure's order.", "Through its 6 Te, Ta shares edges with 6 Ta. Through its 6 Te, Nb shares edges with 6 Nb.", "The formation energy is relative to bcc Ta, bcc Nb and trigonal Te.", "r²SCAN+rVV10 can give a metal moments that are too large, or that the real one lacks, and can choose the wrong order."], "caution": "Some of these results are doubtful; see the notes after them.", "structure": {"cell": {"a": 3.693, "c": 14.108}, "sites": [["Ta", "1a", 0, 0, 0], ["Nb", "1d", "1/3", "2/3", 0.5], ["Te", "2g", 0, 0, 0.3704], ["Te", "2h", "1/3", "2/3", 0.1287]], "relaxed_in": "r²SCAN+rVV10", "before_relaxation": {"source": "a calculated one from the Open Quantum Materials Database", "space_group": "P-6m2", "cell": {"a": 3.689, "c": 14.372}, "sites": [["Ta", "1a", 0, 0, 0], ["Nb", "1d", "1/3", "2/3", 0.5], ["Te", "2g", 0, 0, 0.3716], ["Te", "2h", "1/3", "2/3", 0.1279]]}}, "values": {"formation_energy_eV_per_atom": -0.474, "energy_above_hull_meV_per_atom": 16, "cohesive_energy_eV_per_atom": 4.66, "band_gap_eV": 0.0, "states_at_fermi_level_per_eV_per_atom": 0.35, "unenhanced_sommerfeld_coefficient_mJ_per_K2_per_mol_of_atoms": 0.83, "density_g_per_cm3": 7.81, "volume_Å3_per_atom": 27.78, "magnetic_order": "ferromagnetic", "kind_of_order_is_decided_in_this_method": false, "net_moment_μB_per_formula_unit": 1.66, "formation_energy_with_spin_orbit_eV_per_atom": -0.47, "band_gap_with_spin_orbit_eV": 0.0, "states_at_fermi_level_with_spin_orbit_per_eV_per_atom": 0.41, "dimensions_of_bonding": 2, "is_polar": false, "nearest_neighbours_Å": {"Ta–Te": 2.8, "Nb–Te": 2.81}, "neighbours": {"Ta": "6 Te at 2.80 Å and 6 Ta at 3.69 Å [TaTe₆ trigonal prism]", "Nb": "6 Te at 2.81 Å [NbTe₆ trigonal prism]", "Te1": "3 Nb at 2.81 Å", "Te2": "3 Ta at 2.80 Å"}, "shortest_distances_of_other_pairs_Å": {"Nb–Nb": 3.69}, "lowest_mixture_of_other_formulas": [{"formula": "TaNb2Te6", "space_group": "Cm", "share_of_atoms": 0.75, "formation_energy_eV_per_atom": -0.511, "structure_is_by_analogy": true}, {"formula": "TaTe2", "space_group": "C2/m", "share_of_atoms": 0.25, "formation_energy_eV_per_atom": -0.428, "structure_is_from": "the Materials Project"}], "energy_above_that_mixture_meV_per_atom": 16}, "notes_on_the_results": {"notes": ["The strongest bonds, judged by their lengths, form layers, and the shortest contact between those is Te–Te at 4.02 Å.", "Another structure of this formula, one from the Materials Project in space group P1, lies 8 meV per atom below the crystal. That structure has a formation energy of −0.482 eV per atom and 26.6 Å³ per atom, and is listed with 18 atoms in its primitive cell. On its own mesh of k-points, that structure's gap is zero in r²SCAN+rVV10.", "The magnetic order is undecided, since the lowest states are too close to rank with confidence."]}, "run_times": {"relaxation_and_ground_state": ["The learned potential PET-MAD, first guess at the structure, which DFT may not use (6 atoms): 11 s on 4 vCPUs (Intel Xeon).", "r²SCAN+rVV10 single point, 6 runs (6 atoms): from 7 s (72 k-points, spin-polarised) to 43 s (300 k-points, spin-polarised, light settings) on 4 vCPUs (Intel Xeon), summing to 2.1 min.", "r²SCAN+rVV10 single point, 8 runs (spin-polarised, light settings): from 16 s (12 atoms, 200 k-points) to 2.1 min (24 atoms, 108 k-points) on 16 vCPUs (Intel Xeon), summing to 7.1 min.", "r²SCAN+rVV10 relaxation, 4 runs (spin-polarised): from 26 s (6 atoms, 300 k-points, 7 steps) to 76 s (6 atoms, 676 k-points, 7 steps) on 16 vCPUs (Intel Xeon), summing to 3.1 min.", "r²SCAN+rVV10 single point with band energies (6 atoms, 676 k-points, bands at 125 k-points, spin-polarised): 25 s on 16 vCPUs (Intel Xeon).", "r²SCAN+rVV10 single point with density of states (6 atoms, 128 k-points, 1,024-point k-mesh for the density of states, spin-polarised): 14 s on 16 vCPUs (Intel Xeon).", "r²SCAN+rVV10+SOC single point with density of states (6 atoms, 128 k-points, 1,024-point k-mesh for the density of states): 14 s on 16 vCPUs (AMD EPYC).", "Together these used 3.1 vCPU-hours."]}}